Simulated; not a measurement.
{"formula": "CaTiF6", "space_group": "Fm-3m", "property": "lattice thermal conductivity", "of": {"temperature_K": 600}, "method": {"name": "the phonons' Boltzmann equation by relaxation times, with three-phonon and isotope scattering, and wave-like tunnelling between branches, on forces from r²SCAN", "program": "The DFT code and phono3py 4.13, with our own scripts for the force constants", "known_error": "In our tests near 300 K, some in PBEsol, crystals that were too anharmonic for this method or had imaginary modes came out at 0.3 to 4 times the measured value."}, "notes": ["The remaining notes are on the crystal's structure and ground state.", "A measured crystal that otherwise matches it is reported with a distortion to a lower symmetry, which the calculated one lacks.", "The gap of a halide in r²SCAN is typically 25 to 35% too narrow, by our tests."], "caution": "Some of these results are doubtful; see the notes after them.", "structure": {"cell": {"a": 8.241}, "sites": [["Ca", "4a", 0, 0, 0], ["Ti", "4b", 0.5, 0.5, 0.5], ["F", "24e", 0.2731, 0, 0]], "relaxed_in": "r²SCAN", "starting_structure": "a measured one from the Crystallography Open Database"}, "values": {"conductivity_W_per_m_K": null}, "ground_state": {"method": "r²SCAN", "program": "dft", "energy_above_hull_meV_per_atom": 0, "magnetic_order": "none"}, "notes_on_the_results": {"notes": ["The conductivity isn't settled, since the fitted force constants give imaginary phonons, among them one of 15i cm⁻¹ at X (in the Brillouin zone of Fm-3m), moving the atoms mostly across the wavevector, with 100% of its kinetic energy on F, so the crystal may be unstable at 0 K in this method, though the error from the fit or the k-points can be as large in a soft mode.", "With the imaginary modes simply left out, phono3py gives 1.0 W/(m K) at 600 K, as a mean over directions. That is by relaxation times and tunnelling, and without four-phonon scattering. It may be far off, and counts as no value. In our test in DFT, five real crystals with modes of up to 110i cm⁻¹ came out at 0.3 to 1.9 times their measured conductivities.", "Its harmonic spectrum, by frozen waves, leaves it unsettled whether any mode is imaginary. The lowest came out at 15i cm⁻¹ at Γ.", "The remaining notes are on the crystal's structure and ground state.", "The crystal's relaxation began in space group R-3m with 8 atoms in the primitive cell, and ended within 0.03 Å of the higher symmetry of space group Fm-3m."]}, "run_times": {"this_property": ["Drawing of randomly displaced supercells: 1 s on 4 vCPUs (Intel Xeon).", "r²SCAN single point, 64 runs: from 9 s (24 atoms, 9 k-points) to 24 s (40 atoms, 9 k-points) on 4 vCPUs (AMD EPYC), summing to 17 min.", "r²SCAN single point, 2 runs (40 atoms, 12 k-points): 10 to 11 s each on 16 vCPUs (AMD EPYC).", "r²SCAN DFPT permittivity and Born charges with their ground state (8 atoms, 4×4×4 k-mesh): 44 s on 4 vCPUs (AMD EPYC).", "phono3py, harmonic phonons, after a fit of force constants to given forces (8 atoms, 1,331 q-points): 7 s on 16 vCPUs (AMD EPYC).", "phono3py, phonon Boltzmann transport by relaxation times with three-phonon scattering, after a fit of force constants to given forces (8 atoms, 1,331 q-points): 21 s on 16 vCPUs (AMD EPYC).", "Together these used 83 vCPU-minutes."]}}